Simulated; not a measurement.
{"material": "GaN with In on 8.33% of the cation sites, stress-free", "series": ["GaN with 4 X on cation sites, in a cell of 48 formula units, stress-free: the element X changes", "Wurtzites with 4 In on cation sites, in a cell of 48 formula units, stress-free: the host changes", "GaN with n In on cation sites, in a cell of 48 formula units, stress-free: the number n changes"], "method": "Plane-wave PAW DFT in our DFT code, with static nuclei, in a neutral periodic cell of 48 formula units, Ga44In4N48. Structures were searched with the learned potential PET-MAD, which also proposed the steps, and relaxed on r²SCAN+rVV10's forces at the k-point (¼, ¼, ¼). Values in r²SCAN, PBEsol and LDA are each relaxed again in that functional, on its own lattice, and HSE06's are single points on the r²SCAN+rVV10 structures. Energies, gaps and charges are taken on four k-points that include Γ, after a search for lower electronic states, which also tries spin in the main method, and in the others if the gap is narrow. A gap is between the last filled and the first empty level there, a defect's included. The smooth cutoff is centred at 570 eV, or 510 eV in HSE06. The cell's size and c/a are free, and it keeps its hexagonal shape. The cations are in one fixed quasi-random arrangement. Coordinations are Hoppe's effective ones, with their weighted bond lengths. The dopants' and vacancies' sites aren't searched again in the reversed state, so it can differ in energy. Uniform reversal is a climbing elastic band on which the columns of atoms along c are held in step. The atoms are otherwise free. A barrier is its top over the starting state. That top wasn't tested for a second unstable direction, so a lower way may lie beside it. The polarisation is half the charge that a reversal moves along c, by Berry phases. Those phases, and the images' and the reversed state's energies, are at (¼, ¼, ¼). The steepest slope is the field along c at which the band's own path would run downhill throughout. Nothing is relaxed in a field, so it only estimates the intrinsic coercive field. Real films switch by nuclei and moving walls, at lower fields. The free path holds no atoms, and its barrier depends on the cell's size. It was searched with PET-MAD, on which its way between the saddles rests. The other methods have only the saddle that is highest in the main one.", "known_errors": ["The checks against measurements give mean differences, for r²SCAN+rVV10 unless another method is named. Our marks were set beforehand. A value's is in brackets, and changes between compositions or stresses have to be within 50% of their size, with 80% going the right way.", "The polarisation, against the remanent one of AlScN, AlBN, AlYN, AlGdN, GaScN and ZnMgO films: 7% off on 15 values (mark 10%); the changes are 37% off; 6 of 6 go the right way. This met our marks.", "The steepest slope of a uniform reversal's energy against its polarisation, in stress-free cells, against alloy films' coercive fields: 4.0 times as large on 9 values (mark 50%). This missed our marks. In clamped AlScN it's 6 times. Films switch by nuclei and moving walls.", "That slope's relative changes, against those of coercive fields: the changes are 39% off; 12 of 14 go the right way. This met our marks.", "Barriers have no measured values. Other dopants weren't checked, nor the effects of vacancies.", "VASP's r²SCAN+rVV10 differs by 1% on 6 barriers (of 228 meV per formula unit on average).", "In undoped crystals, on 24 barriers (of 409 meV per formula unit on average), the differences from the RPA are 3% for r²SCAN+rVV10, 4% for r²SCAN, 8% for PBEsol, 4% for LDA and 2% for HSE06.", "The free path is searched twice, the second time harder, and the lower sound one is kept. ", "Our DFT code warns that the Berry phases' mesh is coarse, but 2×2×4 k-points changed 7 polarisations by 0.2% at most.", "Another quasi-random arrangement of the dopants changed 12 uniform barriers by 4% on average, and 19 meV per formula unit at most."], "starting_state": {"r²SCAN+rVV10": {"a_A": 3.207, "c_A": 5.217, "c_over_a": 1.627, "mean_u": 0.377, "least_and_most_buckling_of_a_column_A": [0.56, 0.68], "volume_per_cation_site_A3": 23.23, "by_element": {"Ga": {"coordination": 4.0, "bond_A": 1.948, "bader_charge_e": 1.67}, "In": {"coordination": 4.0, "bond_A": 2.113, "bader_charge_e": 1.58}, "N": {"coordination": 3.9, "bond_A": 1.957, "bader_charge_e": -1.66}}}, "gap_eV": {"r²SCAN+rVV10": 2.05, "HSE06": 2.93}}, "uniform_reversal": {"by the layered hexagonal structure": {"motion": "Each buckled layer flattens, and buckles the other way.", "barrier_meV_per_formula_unit": {"r²SCAN+rVV10": 472.6, "r²SCAN": 477.8, "PBEsol": 452.6, "LDA": 471.0, "HSE06": 474.3}, "polarisation_uC_per_cm2": {"r²SCAN+rVV10": 131.4, "r²SCAN": 130.7, "PBEsol": 131.1, "LDA": 133.8}, "steepest_slope_as_a_field_there_and_back_MV_per_cm": {"r²SCAN+rVV10": [39.1, 39.3], "r²SCAN": [37.5, 37.5], "PBEsol": [38.0, 37.9], "LDA": [39.9, 39.9]}, "reversed_state's_energy_meV_per_formula_unit": {"r²SCAN+rVV10": 0.0, "r²SCAN": 0.0, "PBEsol": 0.0, "LDA": 0.0}, "r²SCAN+rVV10": {"anions'_mean_travel_against_the_cations_A": 1.283, "effective_charge_of_an_anion_over_that_travel_e": -2.97, "images": {"charge_switched_uC_per_cm2": [0.0, 6.7, 17.9, 36.4, 62.8, 95.2, 131.4, 167.7, 200.0, 226.5, 245.1, 256.1, 262.8], "energy_meV_per_formula_unit": [0.0, 23.9, 87.2, 185.0, 310.4, 425.7, 473.3, 425.4, 310.5, 184.7, 86.9, 23.8, 0.0], "largest_force_left_eV_per_A": 0.07}}, "top": {"r²SCAN+rVV10": {"a_A": 3.334, "c_A": 4.742, "c_over_a": 1.422, "mean_u": 0.5, "least_and_most_buckling_of_a_column_A": [0.0, 0.0], "volume_per_cation_site_A3": 22.83, "by_element": {"Ga": {"coordination": 3.5, "bond_A": 1.938, "bader_charge_e": 1.7}, "In": {"coordination": 4.3, "bond_A": 2.141, "bader_charge_e": 1.65}, "N": {"coordination": 3.4, "bond_A": 1.947, "bader_charge_e": -1.7}}}, "gap_eV": {"r²SCAN+rVV10": 1.69, "HSE06": 2.52}}}}, "lowest_free_path_found": {"search": "PET-MAD relaxed 10 paths, towards 1 reversed state. The one that was kept, by its r²SCAN+rVV10 top, began as the route by the layered hexagonal structure, taken by single columns. It has 20 high summits in PET-MAD, of which r²SCAN+rVV10 refined 1.", "barrier_meV_per_formula_unit": {"r²SCAN+rVV10": 119.3, "r²SCAN": 113.1, "PBEsol": 111.8, "LDA": 119.6, "HSE06": 109.8}, "r²SCAN+rVV10": {"barrier_eV_per_cell": 5.73, "barrier_over_the_lowest_uniform_one": 0.25, "columns_at_the_top": {"under a fifth of the way": 9, "on their way": 1, "over four fifths of the way": 14}}, "top": {"r²SCAN+rVV10": {"a_A": 3.223, "c_A": 5.292, "c_over_a": 1.642, "mean_u": 0.523, "least_and_most_buckling_of_a_column_A": [-0.7, 0.7], "volume_per_cation_site_A3": 23.8, "by_element": {"Ga": {"coordination": 3.9, "bond_A": 1.944, "bader_charge_e": 1.67}, "In": {"coordination": 3.9, "bond_A": 2.114, "bader_charge_e": 1.58}, "N": {"coordination": 3.9, "bond_A": 1.952, "bader_charge_e": -1.66}}}, "gap_eV": {"r²SCAN+rVV10": 1.93, "HSE06": 2.79}}}, "changes": {"from": "GaN, stress-free", "the barrier to uniform reversal by the layered hexagonal structure, in meV per formula unit": {"r²SCAN+rVV10": -17.6, "r²SCAN": -17.6, "PBEsol": -15.5, "LDA": -16.0, "HSE06": -15.4, "methods_agree_on_the_sign": "yes"}, "the barrier on the lowest free path found, in meV per formula unit": {"r²SCAN+rVV10": -6.9, "r²SCAN": -6.9, "PBEsol": -6.7, "LDA": -7.0, "HSE06": -6.6, "methods_agree_on_the_sign": "yes"}, "the polarisation that reverses by the layered hexagonal structure, in μC/cm²": {"r²SCAN+rVV10": -2.8, "r²SCAN": -2.8, "PBEsol": -2.6, "LDA": -2.8, "methods_agree_on_the_sign": "yes"}}, "r²SCAN+rVV10_structure_at_the_top_by_the_layered_hexagonal_structure": {"cell_A": [[10.003, 0.0, 0.0], [0.0, 11.551, 0.0], [0.0, 0.0, 9.485]], "fractional_positions": {"Ga": "0.0000 0.0010 0.9694; 0.1659 0.2505 0.9701; 0.0010 0.1668 0.2163; 0.1641 0.4169 0.2148; 0.9956 0.0010 0.4690; 0.1620 0.2504 0.4680; 0.9997 0.1673 0.7222; 0.1617 0.4162 0.7225; 0.9994 0.5000 0.9697; 0.1652 0.7502 0.9680; 0.0025 0.6664 0.2170; 0.1640 0.9158 0.2148; 0.9949 0.4996 0.4686; 0.1614 0.7505 0.4706; 0.9996 0.6657 0.7220; 0.1629 0.9166 0.7233; 0.3322 0.9999 0.9691; 0.5003 0.2470 0.9715; 0.3312 0.1681 0.2148; 0.4999 0.4123 0.2159; 0.5045 0.2473 0.4667; 0.3306 0.1647 0.7236; 0.3318 0.5009 0.9698; 0.4991 0.7512 0.9656; 0.3302 0.6695 0.2144; 0.4991 0.9200 0.2145; 0.5032 0.7517 0.4735; 0.3302 0.6718 0.7239; 0.5020 0.9170 0.7246; 0.6679 0.9996 0.9690; 0.8338 0.2490 0.9700; 0.6678 0.1653 0.2162; 0.8356 0.4122 0.2153; 0.6719 0.9996 0.4699; 0.8337 0.2490 0.4684; 0.6697 0.1624 0.7222; 0.8369 0.4154 0.7231; 0.6691 0.4990 0.9694; 0.8354 0.7512 0.9678; 0.8360 0.9199 0.2168; 0.6732 0.4987 0.4693; 0.8362 0.7514 0.4721; 0.6701 0.6697 0.7217; 0.8355 0.9172 0.7224", "In": "0.3324 0.9998 0.4693; 0.5014 0.4148 0.7212; 0.3314 0.5019 0.4675; 0.6671 0.6673 0.2186", "N": "0.0006 0.0029 0.2132; 0.1653 0.2503 0.2133; 0.9995 0.1651 0.4729; 0.1516 0.4120 0.4624; 0.0001 0.0014 0.7252; 0.1664 0.2509 0.7247; 0.9993 0.1674 0.9656; 0.1664 0.4171 0.9751; 0.9978 0.5012 0.2133; 0.1653 0.7494 0.2132; 0.9997 0.6637 0.4743; 0.1512 0.9121 0.4645; 0.9996 0.4996 0.7249; 0.1635 0.7524 0.7254; 0.9988 0.6664 0.9647; 0.1662 0.9169 0.9736; 0.3318 0.0013 0.2167; 0.4993 0.2468 0.2137; 0.3322 0.1807 0.4685; 0.5138 0.4113 0.4667; 0.3305 0.9977 0.7218; 0.5012 0.2345 0.7243; 0.3318 0.1660 0.9700; 0.4987 0.4159 0.9701; 0.3341 0.5011 0.2168; 0.4878 0.7578 0.2130; 0.3328 0.6824 0.4723; 0.5145 0.9133 0.4756; 0.3199 0.5064 0.7210; 0.5011 0.7495 0.7261; 0.3325 0.6670 0.9663; 0.4994 0.9185 0.9634; 0.6671 0.9987 0.2129; 0.8354 0.2473 0.2221; 0.6686 0.1639 0.4641; 0.8341 0.4147 0.4687; 0.6699 0.9985 0.7261; 0.8323 0.2494 0.7163; 0.6687 0.1664 0.9743; 0.8349 0.4139 0.9696; 0.6677 0.4870 0.2114; 0.8471 0.7572 0.2249; 0.6678 0.6651 0.4719; 0.8339 0.9173 0.4705; 0.6805 0.5066 0.7269; 0.8354 0.7522 0.7150; 0.6683 0.6682 0.9682; 0.8344 0.9161 0.9687"}}, "run_times": ["one route's r²SCAN+rVV10 relaxations and elastic bands in our DFT code, with starts and steps from PET-MAD (96 atoms): 856 s on 4 vCPUs (AMD EPYC).", "a search for paths with PET-MAD, and its r²SCAN+rVV10 saddles in our DFT code (96 atoms): 2,266 s on 8 vCPUs (AMD EPYC).", "a search for paths with PET-MAD, and its r²SCAN+rVV10 saddles in our DFT code (96 atoms): 4,009 s on 16 vCPUs (AMD EPYC).", "r²SCAN+rVV10 single points in our DFT code, with a search for lower electronic states and Bader charges (96 atoms): 386 s on 8 vCPUs (AMD EPYC).", "the phases, bands and saddle relaxed again in r²SCAN, in our DFT code, with steps from PET-MAD (96 atoms): 789 s on 4 vCPUs (AMD EPYC).", "r²SCAN single points in our DFT code, with a search for lower electronic states (96 atoms): 113 s on 8 vCPUs (AMD EPYC).", "the phases, bands and saddle relaxed again in PBEsol, in our DFT code, with steps from PET-MAD (96 atoms): 436 s on 4 vCPUs (AMD EPYC).", "PBEsol single points in our DFT code, with a search for lower electronic states (96 atoms): 121 s on 8 vCPUs (AMD EPYC).", "the phases, bands and saddle relaxed again in LDA, in our DFT code, with steps from PET-MAD (96 atoms): 391 s on 4 vCPUs (AMD EPYC).", "LDA single points in our DFT code, with a search for lower electronic states (96 atoms): 114 s on 8 vCPUs (AMD EPYC).", "HSE06 single points in our DFT code, with a search for lower electronic states (96 atoms): 66 s on one H200.", "r²SCAN+rVV10 single points in our DFT code, with a search for lower electronic states and Berry phases (96 atoms): 137 s on 8 vCPUs (AMD EPYC).", "r²SCAN single points in our DFT code, with a search for lower electronic states and Berry phases (96 atoms): 127 s on 8 vCPUs (AMD EPYC).", "PBEsol single points in our DFT code, with a search for lower electronic states and Berry phases (96 atoms): 100 s on 8 vCPUs (AMD EPYC).", "LDA single points in our DFT code, with a search for lower electronic states and Berry phases (96 atoms): 92 s on 8 vCPUs (AMD EPYC)."]}